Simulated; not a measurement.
{"formula": "Ba2In2O5", "space_group": "C2/m", "property": "phonon spectrum", "method": {"name": "harmonic phonons by finite displacements in r²SCAN", "program": "The DFT code for the forces and phonopy 4.13 for the interpolation, with our own scripts for the force constants and sums", "known_error": "In our tests of r²SCAN on insulators without moments, the highest optical frequency at Γ, without any longitudinal shift, was typically 1.3% from the measured one (91 crystals) and the entropy at 298 K 1.2% (62), with nine in ten within about 6 and 4%, but one soft polar mode was 30% too low."}, "notes": ["The force constants are from frozen waves at 6 distinct wavevectors, on a superlattice that is at least 8 Å across.", "The LO–TO splitting is from Born charges and ε∞ found by perturbation theory with r²SCAN.", "The optical frequencies at Γ are without the shift of the longitudinal modes.", "On a superlattice under 10 Å across the displacements may be off by 5% or more, since it has few of the long waves on which they rest.", "The sums over the modes are given whether or not the crystal survives to each temperature, and leave out anharmonicity and thermal expansion.", "An instability between the calculated wavevectors could be missed, as could a weak one to a uniform strain.", "The Debye temperature is that of a Debye spectrum with the same mean frequency, and can lie far from the usual one, which rests on the sound waves.", "The dispersion's lines are in the reciprocal axes of the conventional cell, and run from Γ up to the wave that doubles the primitive cell. A point with * is interpolated, which is least sure for the lowest branches, and can make a real mode imaginary. At ζ = 0 the longitudinal modes have their shift for that direction. On a superlattice under 10 Å across, a low mode with * can be off by half or more, as one was in our test of HfVGe.", "Wavevectors q are in the reciprocal axes of the conventional cell.", "The remaining notes are on the crystal's structure and ground state.", "The gap of an oxide of Zn, Cd, In or tetravalent Sn in r²SCAN is often half the real one."], "caution": "The crystal's structure or ground state is in some doubt; see the notes after the results.", "values": {"has_imaginary_modes": false, "highest_frequency_cm-1": 633, "optical_frequencies_at_gamma_cm-1": [84, 88, 89, 101, 113, 134, 148, 161, 166, 192, 204, 204, 243, 264, 278, 282, 290, 375, 425, 430, 520, 547, 558, 586], "highest_longitudinal_frequency_at_gamma_cm-1": 633, "frequencies_at_zone_boundary_cm-1": {"q = (1/2, 1/2, 1/2)": [46, 61, 66, 82, 99, 109, 122, 132, 145, 167, 177, 192, 194, 201, 204, 230, 236, 263, 343, 360, 380, 401, 448, 486, 535, 581, 614], "q = (1, 0, 0)": [46, 51, 65, 76, 82, 99, 99, 107, 126, 147, 159, 175, 198, 208, 224, 236, 270, 272, 287, 308, 424, 436, 470, 519, 548, 556, 615], "q = (0, 0, 1/2)": [47, 64, 68, 75, 76, 89, 103, 104, 132, 134, 147, 178, 186, 206, 219, 261, 263, 276, 277, 313, 418, 427, 431, 521, 562, 589, 607], "q = (1, 0, 1/2)": [58, 59, 67, 81, 87, 94, 107, 126, 134, 141, 159, 163, 176, 187, 209, 224, 272, 282, 330, 333, 408, 426, 428, 520, 550, 590, 617], "q = (1/2, 1/2, 0)": [71, 79, 79, 88, 100, 107, 110, 141, 148, 149, 183, 184, 193, 203, 204, 225, 279, 288, 316, 333, 379, 414, 451, 489, 535, 577, 613]}, "dispersion_cm-1": {"(ζ, 0, 0)": {"ζ = 0": [0, 0, 0, 84, 89, 90, 101, 113, 135, 148, 166, 192, 202, 204, 224, 243, 264, 278, 282, 308, 425, 430, 473, 520, 555, 558, 606], "ζ = 1/2*": [29, 40, 61, 67, 78, 96, 102, 114, 131, 147, 160, 181, 204, 206, 224, 237, 267, 274, 285, 310, 425, 433, 471, 520, 550, 558, 611], "ζ = 1": [46, 51, 65, 76, 82, 99, 99, 107, 126, 147, 159, 175, 198, 208, 224, 236, 270, 272, 287, 308, 424, 436, 470, 519, 548, 556, 615]}, "(0, ζ, 0)": {"ζ = 0": [0, 0, 0, 84, 88, 89, 105, 113, 134, 148, 161, 166, 192, 204, 241, 243, 264, 278, 290, 350, 375, 430, 520, 542, 547, 558, 586], "ζ = 1/2*": [63, 74, 75, 99, 99, 112, 119, 138, 145, 151, 168, 189, 189, 204, 205, 246, 263, 294, 322, 330, 363, 427, 451, 487, 534, 578, 613], "ζ = 1": [46, 51, 65, 76, 82, 99, 99, 107, 126, 147, 159, 175, 198, 208, 224, 236, 270, 272, 287, 308, 424, 436, 470, 519, 548, 556, 615]}, "(0, 0, ζ)": {"ζ = 0": [0, 0, 0, 84, 89, 93, 101, 113, 139, 148, 166, 192, 203, 204, 209, 243, 264, 278, 282, 318, 416, 425, 430, 520, 558, 586, 611], "ζ = 1/4*": [30, 39, 54, 74, 86, 94, 104, 108, 133, 147, 148, 186, 193, 205, 217, 253, 264, 276, 280, 315, 417, 426, 431, 521, 560, 587, 610], "ζ = 1/2": [47, 64, 68, 75, 76, 89, 103, 104, 132, 134, 147, 178, 186, 206, 219, 261, 263, 276, 277, 313, 418, 427, 431, 521, 562, 589, 607]}}, "density_of_states": {"bin_width_cm-1": 40, "percent_of_modes": [1, 11, 15, 10, 13, 8, 7, 4, 5, 3, 4, 4, 4, 4, 4, 4]}, "mean_frequency_cm-1": 254, "mean_frequency_by_element_cm-1": {"Ba": 100, "In": 170, "O": 349}, "debye_temperature_of_the_mean_frequency_K": 487, "widest_gap_cm-1": 0, "zero_point_energy_meV_per_atom": 47.2, "vibrational_free_energy_meV_per_atom": {"50 K": 47, "100 K": 44, "200 K": 28, "298 K": 4, "600 K": -111, "1000 K": -321}, "vibrational_entropy_J_per_K_mol_atoms": {"50 K": 3.1, "100 K": 9.2, "200 K": 19.9, "298 K": 27.9, "600 K": 43.9, "1000 K": 56.3}, "isochoric_heat_capacity_J_per_K_mol_atoms": {"50 K": 5.8, "100 K": 12.0, "200 K": 18.6, "298 K": 21.4, "600 K": 23.9, "1000 K": 24.6}, "isochoric_specific_heat_at_298_K_J_per_g_K": 0.329, "mean_on_site_force_constant_N_per_m": {"Ba": 101, "In": 270, "O": 137}, "rms_displacement_along_one_axis_at_298_K_Å": {"Ba": 0.097, "In": 0.079, "O": 0.107}, "rms_displacement_along_one_axis_at_0_K_Å": {"Ba": 0.039, "In": 0.034, "O": 0.063}, "rms_displacement_by_axis_at_298_K_Å": {"Ba": {"a": 0.094, "b": 0.095, "c": 0.101}, "In": {"a": 0.072, "b": 0.07, "c": 0.086}, "O": {"a": 0.107, "b": 0.096, "c": 0.112}}}, "structure": {"cell": {"a": 11.829, "b": 4.347, "c": 6.357, "beta": 108.98}, "sites": [["Ba", "4i", 0.3905, 0, 0.6743], ["In", "4i", 0.1463, 0, 0.8779], ["O", "2a", 0, 0, 0], ["O", "4i", 0.1527, 0, 0.561], ["O", "4i", 0.3348, 0, 0.0669]], "relaxed_in": "r²SCAN", "starting_structure": "a calculated one from the Alexandria database"}, "ground_state": {"method": "r²SCAN", "program": "dft", "energy_above_hull_meV_per_atom": 65, "magnetic_order": "none"}, "notes_on_the_results": {"notes": ["The zone's boundary is listed only where a wave doubles the cell. The softest mode there has 66% of its kinetic energy on Ba, 21% on In and 14% on O.", "The spectrum has no gap wider than 6 cm⁻¹.", "The remaining notes are on the crystal's structure and ground state.", "Another structure of this formula, one from the Materials Project in space group Ima2, lies 63 meV per atom below the crystal."]}, "run_times": {"this_property": ["r²SCAN single point, 23 runs (9 atoms, 192 k-points): 20 to 27 s each on 4 vCPUs (AMD EPYC), summing to 9.1 min.", "r²SCAN single point, 63 runs (18 atoms, 96 k-points): 13 to 20 s each on 16 vCPUs (AMD EPYC), summing to 17 min.", "r²SCAN DFPT permittivity and Born charges with their ground state (9 atoms, 100 k-points, further k-points of its own for the field's response): 19 s on 16 vCPUs (AMD EPYC).", "phonopy, phonon spectrum and thermal properties from given force constants (9 atoms): 4 s on 4 vCPUs (AMD EPYC).", "phonopy, phonon density of states from given force constants (9 atoms): 2 s on 4 vCPUs (AMD EPYC).", "phonopy, phonon dispersion from given force constants (9 atoms): 1 s on 4 vCPUs (AMD EPYC).", "Together these used 5.1 vCPU-hours."]}}